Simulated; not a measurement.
{"material": "amorphous SiO₂/largely crystalline HfO₂ with an oxide layer of 75% Zr and 25% Y", "family": "dipole layers between amorphous silica and largely crystalline hafnia", "design": {"dopant": "Y", "codopant": "Zr", "share": 75}, "added_cations_1e14_per_cm2": {"Y": 1.81, "Zr": 5.44}, "method": "Learned potentials made this structure. NEP89 quenched the two films, and PET-MAD relaxed them, and then, with every mass set to 25 u, melted the middle of the stack at 5000 K, held it at 3200 K for 4.5 ps, cooled it to 1400 K in 9 ps and then to 100 K, and relaxed it. r²SCAN at 500 eV (PAW, Γ point, dipole correction) then relaxed it for up to 12 steps, towards 0.12 eV/Å. Atoms tagged 0 stayed where the potentials put them, and those tagged 2 moved as one body. The undoped stacks' and crystalline oxides' values were calculated beforehand in the DFT code, with the same PAW files. A threshold shift is the vacuum step of a blank, which is the same stack with a layer of HfO₂, less this stack's.", "check_against_measurements": "This method missed its check: for six elements, differences between mean shifts were 0.32 V off, where 0.25 was allowed and predicting no change gives 0.44. That supports a large change's direction, and not its size. The other quantities are unchecked. Measured with Y alone, in other stacks: −0.14 V for 0.1 nm of its oxide, and −0.22 V for 0.7 nm (Zheng et al., IEEE Transactions on Electron Devices, 2022). No measured shift was compared for Zr.", "limits": "There is no silicon channel, gate metal or fixed charge, and the layer was put at the interface by hand. The potentials have no explicit long-range electrostatics. PET-MAD's energies favour large dipoles more than r²SCAN's do, so it probably exaggerates differences between layers. The slab's free faces can set its gap. The melt's height is fixed by an assumed volume for each oxide, which the added thickness mostly repeats.", "note": "This is one small glass. Its step scatters from glass to glass by 0.6 to 1.2 V, depending on the layer, so only the mean of many is a prediction. A state's shares are as the DFT code divides it among the atoms, and another division would give other shares.", "zero_of_the_shifts": "The blank only adds HfO₂ to HfO₂, which should shift nothing, yet its vacuum step lies 0.26 ± 0.05 V from that of the stack with no layer, for an unknown cause. So the zero of these shifts is unsure by about that much, and those from the blank were mostly more negative than the measured ones. This layer's mean shift is negative from the blank and positive from the stack with no layer, so the calculation doesn't show which way it moves a threshold.", "threshold_shift_of_all_cells_V": {"mean": -0.12, "standard_error": 0.061, "cells": 127, "mean_from_the_stack_with_no_layer": 0.141}, "r2SCAN": {"vacuum_step_hafnia_less_silica_eV": -1.421, "slab_gap_eV": 4.248, "highest_filled_state_shares": {"Si": 0.0, "O": 0.94, "Hf": 0.06, "Zr": 0.0, "Y": 0.0}, "lowest_empty_state_shares": {"Si": 0.01, "O": 0.42, "Hf": 0.21, "Zr": 0.36, "Y": 0.01}, "threshold_shift_V": -0.981, "largest_force_left_eV_per_angstrom": 0.095, "dopants": {"Y": {"effective_coordination_number": 5.26, "oxygen_bond_angstrom": 2.275, "share_of_its_oxygens_on_Si": 0.27, "share_of_its_oxygens_on_Hf": 0.73}, "Zr": {"effective_coordination_number": 4.89, "oxygen_bond_angstrom": 2.055, "share_of_its_oxygens_on_Si": 0.35, "share_of_its_oxygens_on_Hf": 0.65}}, "Si_O_Si_bridges": 44, "oxygens_on_one_Si": 9, "O_O_bonds": 0}, "structure_from_the_learned_potentials": {"cell_angstrom": [10.5, 10.5, 29.0], "elements": "Si O O O O O Si Si Si O O Si O O O O Si O Si O O Si Si O O O Si O O Si O O Si Si O Si O Si O O Si Si Si O O O O O Si O O O O O O O O O Si O O O Si O Si O Si O O O Si O Hf Hf Hf O O O O O O O O O O O O Hf Hf Hf O O Hf Hf Hf O Hf Hf O Hf Hf O O O O O Hf O O O Hf Hf O Hf O O O Hf O Hf O O O O O O O O Hf O O O O O O Hf Hf Hf O Hf O O O O O O O Zr O Zr Zr O O O O O Zr Y Zr Zr O O O O O O Y", "tags": "11100010111010010101100000010100011110001100100101010010101101101001010122221122211221111112112221212121112211112111221221111222221221212221112211111111111111111111111", "positions_angstrom": [[1.136, 6.143, 12.905], [8.936, 5.238, 9.826], [4.586, 9.962, 9.903], [1.648, 9.165, 5.558], [3.771, 7.743, 5.18], [7.476, 1.032, 5.821], [2.716, 1.996, 12.237], [8.667, 5.42, 8.234], [8.252, 5.613, 11.255], [9.346, 1.683, 11.976], [6.644, 5.88, 10.965], [5.131, 8.196, 5.967], [9.822, 9.662, 12.371], [7.151, 5.95, 8.115], [3.136, 3.356, 7.124], [9.078, 6.799, 11.976], [9.757, 3.975, 6.212], [0.184, 5.131, 13.717], [4.71, 3.02, 7.096], [3.767, 1.849, 10.913], [1.958, 4.294, 9.302], [0.182, 9.459, 6.174], [2.316, 7.725, 5.877], [6.136, 0.165, 7.844], [9.752, 8.157, 5.837], [8.655, 4.036, 7.401], [6.038, 0.501, 6.284], [2.864, 9.098, 11.958], [9.465, 2.635, 5.407], [2.37, 4.639, 10.827], [4.958, 1.707, 6.158], [1.26, 6.576, 5.458], [10.224, 6.617, 6.022], [4.024, 8.8, 10.924], [3.484, 1.975, 13.634], [5.11, 2.37, 10.198], [0.876, 9.974, 18.076], [5.891, 5.716, 7.126], [1.317, 1.88, 8.425], [0.708, 3.971, 6.929], [6.085, 10.37, 9.426], [5.404, 5.002, 11.588], [0.189, 0.71, 8.584], [9.818, 6.382, 7.594], [7.613, 8.426, 12.882], [0.458, 9.828, 7.75], [9.933, 0.17, 5.458], [6.37, 1.324, 10.164], [9.016, 1.282, 6.175], [2.074, 3.443, 11.869], [6.062, 6.858, 5.952], [10.485, 0.31, 10.102], [9.345, 1.273, 7.795], [4.539, 5.926, 8.017], [3.64, 7.61, 9.869], [2.402, 7.455, 7.487], [0.545, 7.678, 13.04], [9.585, 5.311, 5.284], [10.436, 0.508, 11.708], [3.973, 4.995, 10.808], [4.741, 8.423, 7.538], [2.65, 6.489, 13.466], [9.358, 8.168, 12.964], [5.104, 2.772, 8.64], [6.739, 9.331, 11.896], [5.697, 9.625, 5.461], [1.774, 3.389, 7.994], [1.377, 5.798, 11.332], [5.662, 4.224, 6.526], [8.289, 4.351, 12.312], [3.788, 7.325, 8.294], [7.115, 9.419, 10.266], [4.439, 4.514, 23.38], [7.939, 9.767, 23.398], [6.188, 1.85, 22.283], [7.939, 0.735, 22.006], [7.868, 10.024, 18.373], [7.807, 5.025, 18.555], [6.19, 8.472, 23.767], [4.44, 3.261, 21.795], [7.942, 8.516, 21.812], [10.325, 4.255, 18.702], [7.429, 2.69, 14.128], [6.186, 5.662, 23.812], [6.185, 0.416, 23.819], [3.824, 2.383, 17.881], [6.208, 2.516, 20.032], [2.737, 6.478, 16.866], [4.28, 8.518, 19.644], [6.231, 5.174, 17.023], [6.197, 7.787, 20.056], [4.439, 0.734, 21.998], [9.711, 6.112, 18.235], [1.148, 3.201, 19.783], [4.438, 9.768, 23.395], [0.938, 0.735, 21.998], [0.938, 4.516, 23.385], [7.963, 3.284, 19.565], [4.441, 8.514, 21.811], [4.824, 9.538, 16.497], [7.937, 4.514, 23.383], [1.905, 7.733, 15.711], [2.688, 0.418, 23.816], [9.816, 5.35, 16.37], [9.776, 9.718, 20.008], [2.567, 4.474, 19.638], [2.69, 7.104, 22.292], [9.685, 3.222, 23.758], [9.648, 2.071, 20.132], [4.664, 10.189, 18.468], [4.3, 3.433, 19.52], [1.036, 8.532, 19.637], [9.692, 8.474, 23.768], [8.064, 8.546, 19.674], [1.045, 6.988, 18.182], [4.673, 5.985, 16.021], [7.939, 5.99, 22.0], [9.688, 1.853, 22.287], [7.362, 5.678, 15.231], [9.69, 7.105, 22.293], [2.69, 5.663, 23.813], [6.507, 8.455, 15.957], [2.628, 9.782, 19.856], [9.643, 7.152, 20.113], [2.69, 1.893, 20.14], [2.69, 3.223, 23.75], [0.934, 3.262, 21.801], [9.69, 0.418, 23.82], [2.689, 1.851, 22.281], [7.938, 3.262, 21.798], [5.083, 4.963, 18.622], [9.688, 5.663, 23.813], [0.94, 5.987, 21.999], [2.71, 7.334, 20.218], [0.939, 8.513, 21.811], [7.648, 1.848, 16.005], [0.939, 9.769, 23.394], [6.189, 7.105, 22.291], [6.187, 3.22, 23.752], [2.717, 0.643, 18.316], [3.977, 7.893, 17.714], [9.532, 2.951, 15.404], [4.44, 5.987, 21.994], [2.689, 8.475, 23.765], [8.998, 0.302, 16.226], [5.884, 3.408, 11.238], [0.961, 2.041, 18.002], [0.404, 3.668, 16.714], [6.709, 0.327, 12.522], [2.429, 8.418, 13.89], [7.486, 2.157, 12.251], [8.492, 7.637, 17.807], [8.373, 2.258, 17.892], [6.191, 3.316, 16.46], [2.114, 4.533, 16.407], [5.319, 5.25, 13.13], [9.664, 0.574, 18.473], [5.723, 7.015, 14.257], [8.38, 8.884, 16.214], [8.849, 4.596, 14.396], [5.956, 0.711, 15.9], [1.429, 0.951, 12.223], [9.238, 8.134, 14.629], [4.254, 8.689, 14.676], [3.223, 0.32, 16.319], [5.328, 8.466, 11.901], [4.274, 2.217, 15.683]]}, "structure_after_r2SCAN": {"cell_angstrom": [10.5, 10.5, 29.0], "elements": "Si O O O O O Si Si Si O O Si O O O O Si O Si O O Si Si O O O Si O O Si O O Si Si O Si O Si O O Si Si Si O O O O O Si O O O O O O O O O Si O O O Si O Si O Si O O O Si O Hf Hf Hf O O O O O O O O O O O O Hf Hf Hf O O Hf Hf Hf O Hf Hf O Hf Hf O O O O O Hf O O O Hf Hf O Hf O O O Hf O Hf O O O O O O O O Hf O O O O O O Hf Hf Hf O Hf O O O O O O O Zr O Zr Zr O O O O O Zr Y Zr Zr O O O O O O Y", "tags": "11100010111010010101100000010100011110001100100101010010101101101001010122221122211221111112112221212121112211112111221221111222221221212221112211111111111111111111111", "positions_angstrom": [[1.186, 6.253, 12.77], [8.946, 5.238, 9.81], [4.604, 10.008, 9.873], [1.648, 9.165, 5.558], [3.771, 7.743, 5.18], [7.476, 1.032, 5.821], [2.707, 2.073, 12.207], [8.667, 5.42, 8.234], [8.257, 5.672, 11.214], [9.369, 1.768, 11.89], [6.646, 5.937, 10.937], [5.131, 8.196, 5.967], [9.8, 9.757, 12.374], [7.151, 5.95, 8.115], [3.136, 3.356, 7.124], [9.09, 6.882, 11.877], [9.757, 3.975, 6.212], [0.251, 5.223, 13.572], [4.71, 3.02, 7.096], [3.761, 1.889, 10.899], [1.97, 4.319, 9.267], [0.182, 9.459, 6.174], [2.316, 7.725, 5.877], [6.136, 0.165, 7.844], [9.752, 8.157, 5.837], [8.655, 4.036, 7.401], [6.038, 0.501, 6.284], [2.885, 9.225, 11.896], [9.465, 2.635, 5.407], [2.389, 4.7, 10.774], [4.958, 1.707, 6.158], [1.26, 6.576, 5.458], [10.224, 6.617, 6.022], [4.046, 8.851, 10.892], [3.495, 2.069, 13.586], [5.108, 2.394, 10.192], [1.034, 9.997, 17.884], [5.891, 5.716, 7.126], [1.317, 1.88, 8.425], [0.708, 3.971, 6.929], [6.108, 10.402, 9.421], [5.41, 5.041, 11.546], [0.189, 0.71, 8.584], [9.818, 6.382, 7.594], [7.635, 8.462, 12.855], [0.458, 9.828, 7.75], [9.933, 0.17, 5.458], [6.378, 1.358, 10.159], [9.016, 1.282, 6.175], [2.077, 3.522, 11.829], [6.062, 6.858, 5.952], [10.508, 0.301, 10.097], [9.345, 1.273, 7.795], [4.539, 5.926, 8.017], [3.66, 7.641, 9.865], [2.402, 7.455, 7.487], [0.584, 7.777, 12.904], [9.585, 5.311, 5.284], [10.444, 0.571, 11.689], [3.991, 5.04, 10.748], [4.741, 8.423, 7.538], [2.702, 6.596, 13.308], [9.395, 8.218, 12.899], [5.104, 2.772, 8.64], [6.764, 9.382, 11.879], [5.697, 9.625, 5.461], [1.774, 3.389, 7.994], [1.405, 5.891, 11.202], [5.662, 4.224, 6.526], [8.306, 4.415, 12.256], [3.788, 7.325, 8.294], [7.146, 9.46, 10.25], [4.601, 4.553, 23.191], [8.101, 9.806, 23.209], [6.35, 1.889, 22.094], [8.101, 0.774, 21.817], [8.024, 10.022, 18.169], [7.973, 5.04, 18.426], [6.352, 8.511, 23.578], [4.602, 3.3, 21.606], [8.104, 8.555, 21.624], [10.49, 4.282, 18.504], [7.474, 2.755, 14.037], [6.348, 5.701, 23.624], [6.347, 0.455, 23.63], [3.977, 2.439, 17.729], [6.364, 2.532, 19.855], [2.871, 6.502, 16.742], [4.43, 8.561, 19.457], [6.39, 5.248, 16.916], [6.352, 7.827, 19.872], [4.601, 0.773, 21.809], [9.856, 6.13, 18.056], [1.308, 3.243, 19.597], [4.6, 9.808, 23.206], [1.1, 0.774, 21.81], [1.1, 4.555, 23.196], [8.119, 3.296, 19.4], [4.603, 8.553, 21.623], [4.938, 9.623, 16.33], [8.099, 4.553, 23.195], [2.001, 7.738, 15.595], [2.851, 0.457, 23.627], [9.961, 5.368, 16.201], [9.923, 9.756, 19.813], [2.721, 4.512, 19.45], [2.852, 7.143, 22.103], [9.847, 3.261, 23.57], [9.817, 2.098, 19.952], [4.815, 10.244, 18.306], [4.463, 3.484, 19.361], [1.191, 8.567, 19.45], [9.854, 8.514, 23.58], [8.216, 8.56, 19.491], [1.18, 7.012, 18.022], [4.801, 6.018, 15.924], [8.101, 6.029, 21.811], [9.85, 1.892, 22.098], [7.468, 5.746, 15.118], [9.852, 7.144, 22.104], [2.852, 5.702, 23.624], [6.591, 8.5, 15.829], [2.774, 9.824, 19.684], [9.801, 7.184, 19.929], [2.844, 1.934, 19.96], [2.852, 3.262, 23.562], [1.096, 3.301, 21.612], [9.852, 0.457, 23.631], [2.851, 1.89, 22.093], [8.1, 3.302, 21.609], [5.251, 5.037, 18.521], [9.85, 5.702, 23.624], [1.102, 6.026, 21.81], [2.87, 7.375, 20.027], [1.101, 8.552, 21.622], [7.774, 1.887, 15.876], [1.101, 9.808, 23.205], [6.351, 7.144, 22.103], [6.35, 3.259, 23.563], [2.863, 0.69, 18.151], [4.091, 7.964, 17.536], [9.642, 2.986, 15.24], [4.602, 6.026, 21.806], [2.851, 8.514, 23.576], [9.12, 0.336, 16.05], [5.89, 3.452, 11.198], [1.116, 2.068, 17.814], [0.562, 3.678, 16.52], [6.747, 0.376, 12.504], [2.492, 8.502, 13.82], [7.508, 2.216, 12.179], [8.555, 7.599, 17.64], [8.53, 2.268, 17.743], [6.364, 3.388, 16.379], [2.272, 4.55, 16.254], [5.313, 5.268, 13.088], [9.833, 0.602, 18.281], [5.809, 7.061, 14.153], [8.458, 8.927, 16.108], [8.953, 4.661, 14.293], [6.078, 0.779, 15.755], [1.422, 1.034, 12.216], [9.313, 8.114, 14.551], [4.331, 8.729, 14.55], [3.351, 0.403, 16.159], [5.352, 8.516, 11.867], [4.413, 2.34, 15.563]]}, "run_times": ["melt and quench of 2 cells with the learned potential PET-MAD, 64 runs (167 atoms): 2,131 to 6,857 s each on 4 vCPUs (AMD EPYC, Intel Xeon).", "r²SCAN relaxation, 127 runs (167 atoms): 118 to 1,053 s each on 16 vCPUs (AMD EPYC, Intel Xeon).", "HSE06 single point, 4 runs (167 atoms): 379 to 1,100 s each on 16 vCPUs (AMD EPYC)."]}